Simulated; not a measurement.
{"material": "amorphous Si₀.₈Sr₀.₂O₁.₈ on GaN", "family": "amorphous insulators on GaN and silicon carbide", "design": {"channel": "GaN", "host": "Si", "guest": "Sr", "share": 0.2, "nitrogen": 0}, "what": "one periodic stack of amorphous Si₀.₈Sr₀.₂O₁.₈ and GaN(0001), with two interfaces", "formula": "Ga120Sr8H18N120O81Si32", "method": "Quenched from the melt with the learned potential PET-MAD, and partly relaxed in r²SCAN with the channel's inner planes held. The barriers use this stack's line-up, HSE06 edges for the channel, and dielectric-dependent PBE0 edges for the vibrating glass. The channel is two mirrored halves, whose backs are capped with hydrogen and face each other across a gap.", "check_against_measurements": {"summary": "Barriers for holes were compared with 18 photoemission values from three groups, mostly of simple oxides on GaN. A change of insulator within one group's values was 0.63 eV off, against 1.03 eV for predicting no change, but among the metal oxides alone it was hardly better than predicting no change. Barriers for electrons failed the same check (1.6 eV off, no better than no change), and oxynitrides, the interface's own dipole and the other properties are unchecked.", "properties": {"barrier for holes": {"bar": "missed, with an error in a change of 0.63 eV, where 0.5 was allowed and predicting no change gives 1.03", "least_change_taken_as_resolved": "0.65 eV"}}, "failed": {"barrier for electrons": "an error in a change of 1.63 eV, against a bar of 0.50 and 1.60 for predicting no change"}}, "known_limit": "Against 12 measured cases on GaN and SiC, ten of this method's conduction edges were within about 0.8 eV, as often high as low. MgO's was about 3 eV too low, and that of an oxide of Al and Ti 1.5 eV too high. So a change in the barrier for electrons between insulators was no better than predicting none.", "caveats": ["By our own rule, a cell is partly crystallised if its cations' strongest Bragg peak is over half a perfect crystal's. Glassy ones have 0.15 to 0.4 of it, and some lie between.", "The hybrid's gaps of these glasses can miss those of real films by about 2 eV either way. Silica's is 9.9 eV against a measured 8.9 (Afanas'ev and Stesmans, 2000), and MgO's barriers on GaN are 2.3 eV for holes and 0.1 for electrons, against a measured 1.2 and 2.8 (Supardan and colleagues, 2019)."], "against_photoemission": "This very pair wasn't compared. In the check's SiO₂ on GaN, the barrier for holes is within 0.1 eV of the median of 2 series of measurements (whose values span 1.2 eV). This design may miss by another amount.", "quench_ps": 13.8, "partly_crystallised": false, "strongest_bragg_peak_of_the_cations": 0.285, "barriers_ev": {"electrons": 3.466, "holes": 1.574}, "r2scan_gap_at_one_k_point_ev": 1.122, "largest_force_left_ev_angstrom": 0.05, "structure_from_learned_potential": {"lattice_angstrom": [[9.567, 5.524, 0.0], [-9.567, 5.524, 0.0], [0.0, 0.0, 46.746]], "sites_fractional": [["Ga", 0.9929, 0.4977, 0.5995], ["Ga", 0.1617, 0.8348, 0.5998], ["Ga", 0.9934, 0.0005, 0.603], ["Ga", 0.1628, 0.3367, 0.6018], ["Ga", 0.3308, 0.6671, 0.5985], ["Ga", 0.3231, 0.1612, 0.6005], ["Ga", 0.4944, 0.4983, 0.5997], ["Ga", 0.6644, 0.8331, 0.6001], ["Ga", 0.4922, 0.9923, 0.6021], ["Ga", 0.6607, 0.3314, 0.6024], ["Ga", 0.8265, 0.666, 0.598], ["Ga", 0.8264, 0.1623, 0.5992], ["N", 0.1637, 0.665, 0.5866], ["N", 0.3303, 0.9979, 0.5866], ["N", 0.1593, 0.1692, 0.5876], ["N", 0.3277, 0.5001, 0.586], ["N", 0.4964, 0.8307, 0.5863], ["N", 0.4932, 0.3292, 0.5877], ["N", 0.6595, 0.6646, 0.5862], ["N", 0.8295, 0.9985, 0.5853], ["N", 0.6574, 0.1625, 0.588], ["N", 0.8251, 0.4947, 0.5857], ["N", 0.996, 0.8371, 0.5862], ["N", 0.9951, 0.3322, 0.5872], ["Ga", 0.1663, 0.6665, 0.5447], ["Ga", 0.3334, 0.9997, 0.545], ["Ga", 0.1648, 0.1667, 0.5456], ["Ga", 0.3323, 0.4997, 0.5445], ["Ga", 0.5002, 0.8336, 0.5447], ["Ga", 0.4994, 0.3324, 0.5454], ["Ga", 0.6657, 0.6668, 0.5445], ["Ga", 0.8337, 0.9997, 0.5446], ["Ga", 0.665, 0.1661, 0.5456], ["Ga", 0.8318, 0.4986, 0.5445], ["Ga", 0.9998, 0.835, 0.5449], ["Ga", 0.9998, 0.3331, 0.545], ["N", 0.0, 0.5, 0.531], ["N", 0.1667, 0.8333, 0.531], ["N", 0.0, 0.0, 0.531], ["N", 0.1667, 0.3333, 0.531], ["N", 0.3333, 0.6667, 0.531], ["N", 0.3333, 0.1667, 0.531], ["N", 0.5, 0.5, 0.531], ["N", 0.6667, 0.8333, 0.531], ["N", 0.5, 0.0, 0.531], ["N", 0.6667, 0.3333, 0.531], ["N", 0.8333, 0.6667, 0.531], ["N", 0.8333, 0.1667, 0.531], ["Ga", 0.0, 0.5, 0.4891], ["Ga", 0.1667, 0.8333, 0.4891], ["Ga", 0.0, 0.0, 0.4891], ["Ga", 0.1667, 0.3333, 0.4891], ["Ga", 0.3333, 0.6667, 0.4891], ["Ga", 0.3333, 0.1667, 0.4891], ["Ga", 0.5, 0.5, 0.4891], ["Ga", 0.6667, 0.8333, 0.4891], ["Ga", 0.5, 0.0, 0.4891], ["Ga", 0.6667, 0.3333, 0.4891], ["Ga", 0.8333, 0.6667, 0.4891], ["Ga", 0.8333, 0.1667, 0.4891], ["N", 0.1667, 0.6667, 0.4754], ["N", 0.3333, 1.0, 0.4754], ["N", 0.1667, 0.1667, 0.4754], ["N", 0.3333, 0.5, 0.4754], ["N", 0.5, 0.8333, 0.4754], ["N", 0.5, 0.3333, 0.4754], ["N", 0.6667, 0.6667, 0.4754], ["N", 0.8333, 1.0, 0.4754], ["N", 0.6667, 0.1667, 0.4754], ["N", 0.8333, 0.5, 0.4754], ["N", 0.0, 0.8333, 0.4754], ["N", 1.0, 0.3333, 0.4754], ["Ga", 0.1667, 0.6667, 0.4335], ["Ga", 0.3333, 1.0, 0.4335], ["Ga", 0.1667, 0.1667, 0.4335], ["Ga", 0.3333, 0.5, 0.4335], ["Ga", 0.5, 0.8333, 0.4335], ["Ga", 0.5, 0.3333, 0.4335], ["Ga", 0.6667, 0.6667, 0.4335], ["Ga", 0.8333, 1.0, 0.4335], ["Ga", 0.6667, 0.1667, 0.4335], ["Ga", 0.8333, 0.5, 0.4335], ["Ga", 0.0, 0.8333, 0.4335], ["Ga", 1.0, 0.3333, 0.4335], ["N", 0.0, 0.5, 0.4198], ["N", 0.1667, 0.8333, 0.4198], ["N", 0.0, 0.0, 0.4198], ["N", 0.1667, 0.3333, 0.4198], ["N", 0.3333, 0.6667, 0.4198], ["N", 0.3333, 0.1667, 0.4198], ["N", 0.5, 0.5, 0.4198], ["N", 0.6667, 0.8333, 0.4198], ["N", 0.5, 0.0, 0.4198], ["N", 0.6667, 0.3333, 0.4198], ["N", 0.8333, 0.6667, 0.4198], ["N", 0.8333, 0.1667, 0.4198], ["Ga", 0.0, 0.5, 0.378], ["Ga", 0.1667, 0.8333, 0.378], ["Ga", 0.0, 0.0, 0.378], ["Ga", 0.1667, 0.3333, 0.378], ["Ga", 0.3333, 0.6667, 0.378], ["Ga", 0.3333, 0.1667, 0.378], ["Ga", 0.5, 0.5, 0.378], ["Ga", 0.6667, 0.8333, 0.378], ["Ga", 0.5, 0.0, 0.378], ["Ga", 0.6667, 0.3333, 0.378], ["Ga", 0.8333, 0.6667, 0.378], ["Ga", 0.8333, 0.1667, 0.378], ["N", 0.1667, 0.6667, 0.3643], ["N", 0.3333, 1.0, 0.3643], ["N", 0.1667, 0.1667, 0.3643], ["N", 0.3333, 0.5, 0.3643], ["N", 0.5, 0.8333, 0.3643], ["N", 0.5, 0.3333, 0.3643], ["N", 0.6667, 0.6667, 0.3643], ["N", 0.8333, 1.0, 0.3643], ["N", 0.6667, 0.1667, 0.3643], ["N", 0.8333, 0.5, 0.3643], ["N", 0.0, 0.8333, 0.3643], ["N", 1.0, 0.3333, 0.3643], ["H", 0.3333, 1.0, 0.3425], ["H", 0.1667, 0.1667, 0.3425], ["H", 0.3333, 0.5, 0.3425], ["H", 0.5, 0.8333, 0.3425], ["H", 0.6667, 0.6667, 0.3425], ["H", 0.6667, 0.1667, 0.3425], ["H", 0.8333, 0.5, 0.3425], ["H", 0.0, 0.8333, 0.3425], ["H", 1.0, 0.3333, 0.3425], ["Ga", 0.009, 0.4987, 0.9988], ["Ga", 0.172, 0.8344, 0.0006], ["Ga", 0.0026, 0.9965, 0.0007], ["Ga", 0.1692, 0.3287, 0.0014], ["Ga", 0.3355, 0.6669, 0.0015], ["Ga", 0.3345, 0.1612, 0.9995], ["Ga", 0.5056, 0.503, 0.9993], ["Ga", 0.6708, 0.8297, 0.0002], ["Ga", 0.501, 0.9967, 0.001], ["Ga", 0.6694, 0.3326, 0.0067], ["Ga", 0.8371, 0.6669, 0.0017], ["Ga", 0.8394, 0.1643, 0.9998], ["N", 0.1673, 0.666, 0.0144], ["N", 0.3387, 0.0007, 0.0153], ["N", 0.1721, 0.1633, 0.0146], ["N", 0.3369, 0.4977, 0.0133], ["N", 0.5051, 0.8327, 0.0137], ["N", 0.5012, 0.3328, 0.0128], ["N", 0.6684, 0.6641, 0.0152], ["N", 0.8338, 0.9966, 0.0143], ["N", 0.6714, 0.1653, 0.0129], ["N", 0.84, 0.4979, 0.013], ["N", 0.0041, 0.8318, 0.0141], ["N", 0.0027, 0.332, 0.0141], ["Ga", 0.1665, 0.6669, 0.0557], ["Ga", 0.3336, 0.0002, 0.056], ["Ga", 0.1673, 0.1659, 0.0558], ["Ga", 0.3338, 0.4996, 0.0554], ["Ga", 0.501, 0.8331, 0.0556], ["Ga", 0.498, 0.3332, 0.0559], ["Ga", 0.6664, 0.6666, 0.0561], ["Ga", 0.8333, 0.9991, 0.0556], ["Ga", 0.6674, 0.1646, 0.0561], ["Ga", 0.8364, 0.5015, 0.056], ["Ga", 0.0012, 0.834, 0.0557], ["Ga", 0.0003, 0.3334, 0.0555], ["N", 0.0, 0.5, 0.0693], ["N", 0.1667, 0.8333, 0.0693], ["N", 0.0, 0.0, 0.0693], ["N", 0.1667, 0.3333, 0.0693], ["N", 0.3333, 0.6667, 0.0693], ["N", 0.3333, 0.1667, 0.0693], ["N", 0.5, 0.5, 0.0693], ["N", 0.6667, 0.8333, 0.0693], ["N", 0.5, 0.0, 0.0693], ["N", 0.6667, 0.3333, 0.0693], ["N", 0.8333, 0.6667, 0.0693], ["N", 0.8333, 0.1667, 0.0693], ["Ga", 0.0, 0.5, 0.1111], ["Ga", 0.1667, 0.8333, 0.1111], ["Ga", 0.0, 0.0, 0.1111], ["Ga", 0.1667, 0.3333, 0.1111], ["Ga", 0.3333, 0.6667, 0.1111], ["Ga", 0.3333, 0.1667, 0.1111], ["Ga", 0.5, 0.5, 0.1111], ["Ga", 0.6667, 0.8333, 0.1111], ["Ga", 0.5, 0.0, 0.1111], ["Ga", 0.6667, 0.3333, 0.1111], ["Ga", 0.8333, 0.6667, 0.1111], ["Ga", 0.8333, 0.1667, 0.1111], ["N", 0.1667, 0.6667, 0.1248], ["N", 0.3333, 1.0, 0.1248], ["N", 0.1667, 0.1667, 0.1248], ["N", 0.3333, 0.5, 0.1248], ["N", 0.5, 0.8333, 0.1248], ["N", 0.5, 0.3333, 0.1248], ["N", 0.6667, 0.6667, 0.1248], ["N", 0.8333, 1.0, 0.1248], ["N", 0.6667, 0.1667, 0.1248], ["N", 0.8333, 0.5, 0.1248], ["N", 0.0, 0.8333, 0.1248], ["N", 1.0, 0.3333, 0.1248], ["Ga", 0.1667, 0.6667, 0.1667], ["Ga", 0.3333, 1.0, 0.1667], ["Ga", 0.1667, 0.1667, 0.1667], ["Ga", 0.3333, 0.5, 0.1667], ["Ga", 0.5, 0.8333, 0.1667], ["Ga", 0.5, 0.3333, 0.1667], ["Ga", 0.6667, 0.6667, 0.1667], ["Ga", 0.8333, 1.0, 0.1667], ["Ga", 0.6667, 0.1667, 0.1667], ["Ga", 0.8333, 0.5, 0.1667], ["Ga", 0.0, 0.8333, 0.1667], ["Ga", 1.0, 0.3333, 0.1667], ["N", 0.0, 0.5, 0.1804], ["N", 0.1667, 0.8333, 0.1804], ["N", 0.0, 0.0, 0.1804], ["N", 0.1667, 0.3333, 0.1804], ["N", 0.3333, 0.6667, 0.1804], ["N", 0.3333, 0.1667, 0.1804], ["N", 0.5, 0.5, 0.1804], ["N", 0.6667, 0.8333, 0.1804], ["N", 0.5, 0.0, 0.1804], ["N", 0.6667, 0.3333, 0.1804], ["N", 0.8333, 0.6667, 0.1804], ["N", 0.8333, 0.1667, 0.1804], ["Ga", 0.0, 0.5, 0.2222], ["Ga", 0.1667, 0.8333, 0.2222], ["Ga", 0.0, 0.0, 0.2222], ["Ga", 0.1667, 0.3333, 0.2222], ["Ga", 0.3333, 0.6667, 0.2222], ["Ga", 0.3333, 0.1667, 0.2222], ["Ga", 0.5, 0.5, 0.2222], ["Ga", 0.6667, 0.8333, 0.2222], ["Ga", 0.5, 0.0, 0.2222], ["Ga", 0.6667, 0.3333, 0.2222], ["Ga", 0.8333, 0.6667, 0.2222], ["Ga", 0.8333, 0.1667, 0.2222], ["N", 0.1667, 0.6667, 0.2359], ["N", 0.3333, 1.0, 0.2359], ["N", 0.1667, 0.1667, 0.2359], ["N", 0.3333, 0.5, 0.2359], ["N", 0.5, 0.8333, 0.2359], ["N", 0.5, 0.3333, 0.2359], ["N", 0.6667, 0.6667, 0.2359], ["N", 0.8333, 1.0, 0.2359], ["N", 0.6667, 0.1667, 0.2359], ["N", 0.8333, 0.5, 0.2359], ["N", 0.0, 0.8333, 0.2359], ["N", 1.0, 0.3333, 0.2359], ["H", 0.3333, 1.0, 0.2578], ["H", 0.1667, 0.1667, 0.2578], ["H", 0.3333, 0.5, 0.2578], ["H", 0.5, 0.8333, 0.2578], ["H", 0.6667, 0.6667, 0.2578], ["H", 0.6667, 0.1667, 0.2578], ["H", 0.8333, 0.5, 0.2578], ["H", 0.0, 0.8333, 0.2578], ["H", 1.0, 0.3333, 0.2578], ["Si", 0.431, 0.261, 0.7556], ["Si", 0.5026, 0.6845, 0.7567], ["Si", 0.1822, 0.1498, 0.7993], ["O", 0.4582, 0.7244, 0.8988], ["O", 0.3607, 0.9863, 0.9156], ["Si", 0.2806, 0.1028, 0.6697], ["Sr", 0.8085, 0.836, 0.8123], ["O", 0.6288, 0.9086, 0.8396], ["Si", 0.956, 0.5941, 0.7262], ["O", 0.2057, 0.8692, 0.9626], ["O", 0.5922, 0.6131, 0.7483], ["O", 0.2232, 0.5846, 0.811], ["O", 0.562, 0.2997, 0.8335], ["O", 0.1352, 0.2703, 0.8003], ["Sr", 0.5051, 0.635, 0.8466], ["O", 0.0387, 0.5001, 0.9595], ["O", 0.5236, 0.8419, 0.6885], ["O", 0.4605, 0.4922, 0.6378], ["O", 0.7491, 0.8206, 0.7141], ["O", 0.4869, 0.7114, 0.7921], ["O", 0.3205, 0.667, 0.9631], ["Sr", 0.6067, 0.9283, 0.9228], ["O", 0.6366, 0.5604, 0.8179], ["O", 0.0452, 0.5968, 0.8524], ["O", 0.673, 0.8618, 0.6387], ["O", 0.2865, 0.1593, 0.7728], ["O", 0.652, 0.32, 0.6418], ["O", 0.6676, 0.7985, 0.9607], ["O", 0.5365, 0.52, 0.9596], ["O", 0.9877, 0.6839, 0.6807], ["O", 0.7827, 0.4323, 0.8023], ["Si", 0.8104, 0.999, 0.651], ["Si", 0.4139, 0.817, 0.6629], ["O", 0.2793, 0.7908, 0.6839], ["Sr", 0.9494, 0.33, 0.6739], ["O", 0.8169, 0.6131, 0.7241], ["Si", 0.314, 0.0032, 0.8833], ["Si", 0.1406, 0.8032, 0.6907], ["O", 0.1811, 0.9634, 0.6885], ["Si", 0.9953, 0.2667, 0.8114], ["O", 0.1877, 0.8584, 0.8716], ["Si", 0.187, 0.5764, 0.9432], ["O", 0.3341, 0.3732, 0.8718], ["O", 0.3568, 0.6637, 0.6453], ["O", 0.3285, 0.6123, 0.7543], ["Si", 0.8601, 0.4084, 0.7754], ["O", 0.9529, 0.0007, 0.6415], ["Si", 0.5865, 0.2184, 0.8593], ["O", 0.9768, 0.5121, 0.639], ["O", 0.7162, 0.1916, 0.8506], ["O", 0.92, 0.6838, 0.8847], ["Si", 0.7448, 0.0604, 0.8466], ["O", 0.0337, 0.3674, 0.8403], ["O", 0.1819, 0.3922, 0.6411], ["Si", 0.8188, 0.7546, 0.8896], ["Si", 0.9599, 0.0699, 0.8888], ["Si", 0.683, 0.6638, 0.9497], ["O", 0.3536, 0.4889, 0.6878], ["Si", 0.6528, 0.2034, 0.7272], ["O", 0.0216, 0.1739, 0.9165], ["Si", 0.0057, 0.1588, 0.951], ["O", 0.0006, 0.0188, 0.9624], ["O", 0.8144, 0.6601, 0.9636], ["O", 0.048, 0.0035, 0.7976], ["O", 0.636, 0.3061, 0.8886], ["O", 0.073, 0.1408, 0.8639], ["Si", 0.7595, 0.7134, 0.737], ["Si", 0.6303, 0.4209, 0.8085], ["Si", 0.6685, 0.9146, 0.7091], ["O", 0.3567, 0.1477, 0.9599], ["O", 0.2395, 0.488, 0.9213], ["Si", 0.5828, 0.2887, 0.6726], ["O", 0.2556, 0.574, 0.8651], ["Sr", 0.3531, 0.3402, 0.9235], ["O", 0.2729, 0.18, 0.8291], ["O", 0.832, 0.6503, 0.6364], ["O", 0.7537, 0.3007, 0.7521], ["Si", 0.3915, 0.3693, 0.6981], ["O", 0.2552, 0.0996, 0.6364], ["O", 0.1501, 0.2943, 0.9628], ["O", 0.1069, 0.7581, 0.7254], ["O", 0.4517, 0.0607, 0.8637], ["O", 0.8623, 0.1587, 0.9607], ["O", 0.8154, 0.0675, 0.8797], ["O", 0.7062, 0.67, 0.9155], ["O", 0.8237, 0.1454, 0.6382], ["Sr", 0.074, 0.8172, 0.78], ["O", 0.7926, 0.0221, 0.6852], ["Si", 0.1397, 0.5335, 0.8405], ["O", 0.871, 0.1151, 0.8223], ["Si", 0.3243, 0.6846, 0.7855], ["O", 0.5673, 0.834, 0.741], ["O", 0.9247, 0.9172, 0.9003], ["Si", 0.3462, 0.9987, 0.9498], ["O", 0.948, 0.3385, 0.7875], ["O", 0.1883, 0.6655, 0.9142], ["O", 0.9706, 0.4759, 0.711], ["O", 0.2742, 0.1259, 0.8861], ["O", 0.3, 0.812, 0.7808], ["Si", 0.2452, 0.2171, 0.8609], ["Si", 0.9713, 0.6543, 0.6465], ["O", 0.6894, 0.2805, 0.6962], ["Sr", 0.3871, 0.8939, 0.7327], ["O", 0.1198, 0.7891, 0.6373], ["Si", 0.0379, 0.7421, 0.858], ["O", 0.3943, 0.3472, 0.7325], ["O", 0.9605, 0.5627, 0.7618], ["O", 0.5428, 0.357, 0.7789], ["O", 0.5409, 0.3997, 0.6856], ["O", 0.6536, 0.0589, 0.7235], ["O", 0.4488, 0.9347, 0.6398], ["O", 0.7385, 0.7551, 0.8625], ["O", 0.4888, 0.0001, 0.9616], ["O", 0.4925, 0.1669, 0.7391], ["Si", 0.3379, 0.5042, 0.653], ["O", 0.9927, 0.7825, 0.8299], ["Si", 0.2962, 0.6218, 0.8979], ["Sr", 0.8756, 0.4225, 0.8884], ["O", 0.4404, 0.1365, 0.676], ["O", 0.8502, 0.788, 0.7645], ["O", 0.2639, 0.2249, 0.6855]]}, "structure_after_r2scan": {"lattice_angstrom": [[9.567, 5.524, 0.0], [-9.567, 5.524, 0.0], [0.0, 0.0, 46.746]], "sites_fractional": [["Ga", 0.9945, 0.4992, 0.5996], ["Ga", 0.1626, 0.835, 0.5992], ["Ga", 0.9942, 0.001, 0.6026], ["Ga", 0.1648, 0.338, 0.602], ["Ga", 0.3325, 0.6679, 0.5986], ["Ga", 0.3251, 0.1627, 0.6004], ["Ga", 0.4961, 0.4993, 0.5995], ["Ga", 0.6663, 0.8352, 0.6], ["Ga", 0.493, 0.9929, 0.6017], ["Ga", 0.662, 0.3319, 0.6023], ["Ga", 0.8278, 0.6665, 0.5978], ["Ga", 0.8287, 0.1642, 0.5992], ["N", 0.1652, 0.6656, 0.5865], ["N", 0.3311, 0.999, 0.5865], ["N", 0.1608, 0.1698, 0.5876], ["N", 0.3292, 0.501, 0.5859], ["N", 0.4977, 0.8314, 0.5862], ["N", 0.4951, 0.3304, 0.5876], ["N", 0.6611, 0.6663, 0.5862], ["N", 0.831, 0.0002, 0.5851], ["N", 0.6589, 0.1632, 0.5879], ["N", 0.8264, 0.4951, 0.5857], ["N", 0.9967, 0.8377, 0.5859], ["N", 0.9974, 0.3341, 0.5873], ["Ga", 0.1666, 0.6665, 0.5447], ["Ga", 0.3335, 0.0, 0.545], ["Ga", 0.1649, 0.1669, 0.5457], ["Ga", 0.3323, 0.4998, 0.5445], ["Ga", 0.5003, 0.8336, 0.5447], ["Ga", 0.4997, 0.3325, 0.5454], ["Ga", 0.6659, 0.6671, 0.5446], ["Ga", 0.8338, 0.9999, 0.5445], ["Ga", 0.6652, 0.1662, 0.5456], ["Ga", 0.8319, 0.4986, 0.5446], ["Ga", 0.9997, 0.8351, 0.5448], ["Ga", 0.0002, 0.3334, 0.5452], ["N", 0.0, 0.5, 0.531], ["N", 0.1667, 0.8333, 0.531], ["N", 0.0, 0.0, 0.531], ["N", 0.1667, 0.3333, 0.531], ["N", 0.3333, 0.6667, 0.531], ["N", 0.3333, 0.1667, 0.531], ["N", 0.5, 0.5, 0.531], ["N", 0.6667, 0.8333, 0.531], ["N", 0.5, 0.0, 0.531], ["N", 0.6667, 0.3333, 0.531], ["N", 0.8333, 0.6667, 0.531], ["N", 0.8333, 0.1667, 0.531], ["Ga", 0.0, 0.5, 0.4891], ["Ga", 0.1667, 0.8333, 0.4891], ["Ga", 0.0, 0.0, 0.4891], ["Ga", 0.1667, 0.3333, 0.4891], ["Ga", 0.3333, 0.6667, 0.4891], ["Ga", 0.3333, 0.1667, 0.4891], ["Ga", 0.5, 0.5, 0.4891], ["Ga", 0.6667, 0.8333, 0.4891], ["Ga", 0.5, 0.0, 0.4891], ["Ga", 0.6667, 0.3333, 0.4891], ["Ga", 0.8333, 0.6667, 0.4891], ["Ga", 0.8333, 0.1667, 0.4891], ["N", 0.1667, 0.6667, 0.4754], ["N", 0.3333, 1.0, 0.4754], ["N", 0.1667, 0.1667, 0.4754], ["N", 0.3333, 0.5, 0.4754], ["N", 0.5, 0.8333, 0.4754], ["N", 0.5, 0.3333, 0.4754], ["N", 0.6667, 0.6667, 0.4754], ["N", 0.8333, 1.0, 0.4754], ["N", 0.6667, 0.1667, 0.4754], ["N", 0.8333, 0.5, 0.4754], ["N", 0.0, 0.8333, 0.4754], ["N", 1.0, 0.3333, 0.4754], ["Ga", 0.1667, 0.6667, 0.4335], ["Ga", 0.3333, 1.0, 0.4335], ["Ga", 0.1667, 0.1667, 0.4335], ["Ga", 0.3333, 0.5, 0.4335], ["Ga", 0.5, 0.8333, 0.4335], ["Ga", 0.5, 0.3333, 0.4335], ["Ga", 0.6667, 0.6667, 0.4335], ["Ga", 0.8333, 1.0, 0.4335], ["Ga", 0.6667, 0.1667, 0.4335], ["Ga", 0.8333, 0.5, 0.4335], ["Ga", 0.0, 0.8333, 0.4335], ["Ga", 1.0, 0.3333, 0.4335], ["N", 0.0, 0.5, 0.4198], ["N", 0.1667, 0.8333, 0.4198], ["N", 0.0, 0.0, 0.4198], ["N", 0.1667, 0.3333, 0.4198], ["N", 0.3333, 0.6667, 0.4198], ["N", 0.3333, 0.1667, 0.4198], ["N", 0.5, 0.5, 0.4198], ["N", 0.6667, 0.8333, 0.4198], ["N", 0.5, 0.0, 0.4198], ["N", 0.6667, 0.3333, 0.4198], ["N", 0.8333, 0.6667, 0.4198], ["N", 0.8333, 0.1667, 0.4198], ["Ga", 0.0, 0.5, 0.378], ["Ga", 0.1667, 0.8333, 0.378], ["Ga", 0.0, 0.0, 0.378], ["Ga", 0.1667, 0.3333, 0.378], ["Ga", 0.3333, 0.6667, 0.378], ["Ga", 0.3333, 0.1667, 0.378], ["Ga", 0.5, 0.5, 0.378], ["Ga", 0.6667, 0.8333, 0.378], ["Ga", 0.5, 0.0, 0.378], ["Ga", 0.6667, 0.3333, 0.378], ["Ga", 0.8333, 0.6667, 0.378], ["Ga", 0.8333, 0.1667, 0.378], ["N", 0.1667, 0.6667, 0.3643], ["N", 0.3333, 1.0, 0.3643], ["N", 0.1667, 0.1667, 0.3643], ["N", 0.3333, 0.5, 0.3643], ["N", 0.5, 0.8333, 0.3643], ["N", 0.5, 0.3333, 0.3643], ["N", 0.6667, 0.6667, 0.3643], ["N", 0.8333, 1.0, 0.3643], ["N", 0.6667, 0.1667, 0.3643], ["N", 0.8333, 0.5, 0.3643], ["N", 0.0, 0.8333, 0.3643], ["N", 1.0, 0.3333, 0.3643], ["H", 0.3333, 1.0, 0.3425], ["H", 0.1667, 0.1667, 0.3425], ["H", 0.3333, 0.5, 0.3425], ["H", 0.5, 0.8333, 0.3425], ["H", 0.6667, 0.6667, 0.3425], ["H", 0.6667, 0.1667, 0.3425], ["H", 0.8333, 0.5, 0.3425], ["H", 0.0, 0.8333, 0.3425], ["H", 1.0, 0.3333, 0.3425], ["Ga", 0.0104, 0.501, 0.9986], ["Ga", 0.1725, 0.8366, 0.0002], ["Ga", 0.003, 0.0011, 0.9993], ["Ga", 0.1707, 0.3321, 0.0012], ["Ga", 0.3368, 0.6698, 0.0018], ["Ga", 0.3347, 0.1636, 0.9993], ["Ga", 0.5077, 0.5061, 0.9983], ["Ga", 0.6731, 0.832, 0.9993], ["Ga", 0.5016, 0.9986, 0.9997], ["Ga", 0.6699, 0.334, 0.0064], ["Ga", 0.8378, 0.6667, 0.0007], ["Ga", 0.8397, 0.167, 0.9996], ["N", 0.1675, 0.6683, 0.0145], ["N", 0.3394, 0.0026, 0.0149], ["N", 0.1724, 0.1659, 0.0143], ["N", 0.3392, 0.5006, 0.0131], ["N", 0.5074, 0.8359, 0.0133], ["N", 0.5021, 0.3352, 0.0125], ["N", 0.6706, 0.6655, 0.0147], ["N", 0.8352, 0.9997, 0.0139], ["N", 0.6713, 0.1665, 0.0128], ["N", 0.8412, 0.4991, 0.013], ["N", 0.0034, 0.8346, 0.0131], ["N", 0.0041, 0.3349, 0.014], ["Ga", 0.1663, 0.6671, 0.0557], ["Ga", 0.3338, 0.0003, 0.0558], ["Ga", 0.1671, 0.166, 0.0555], ["Ga", 0.3342, 0.4998, 0.0552], ["Ga", 0.5017, 0.834, 0.0552], ["Ga", 0.4979, 0.3336, 0.0556], ["Ga", 0.6667, 0.6668, 0.0557], ["Ga", 0.8334, 0.9994, 0.0553], ["Ga", 0.6673, 0.1645, 0.0559], ["Ga", 0.8366, 0.5019, 0.0559], ["Ga", 0.0009, 0.8345, 0.0551], ["Ga", 0.0005, 0.3339, 0.0555], ["N", 0.0, 0.5, 0.0693], ["N", 0.1667, 0.8333, 0.0693], ["N", 0.0, 0.0, 0.0693], ["N", 0.1667, 0.3333, 0.0693], ["N", 0.3333, 0.6667, 0.0693], ["N", 0.3333, 0.1667, 0.0693], ["N", 0.5, 0.5, 0.0693], ["N", 0.6667, 0.8333, 0.0693], ["N", 0.5, 0.0, 0.0693], ["N", 0.6667, 0.3333, 0.0693], ["N", 0.8333, 0.6667, 0.0693], ["N", 0.8333, 0.1667, 0.0693], ["Ga", 0.0, 0.5, 0.1111], ["Ga", 0.1667, 0.8333, 0.1111], ["Ga", 0.0, 0.0, 0.1111], ["Ga", 0.1667, 0.3333, 0.1111], ["Ga", 0.3333, 0.6667, 0.1111], ["Ga", 0.3333, 0.1667, 0.1111], ["Ga", 0.5, 0.5, 0.1111], ["Ga", 0.6667, 0.8333, 0.1111], ["Ga", 0.5, 0.0, 0.1111], ["Ga", 0.6667, 0.3333, 0.1111], ["Ga", 0.8333, 0.6667, 0.1111], ["Ga", 0.8333, 0.1667, 0.1111], ["N", 0.1667, 0.6667, 0.1248], ["N", 0.3333, 1.0, 0.1248], ["N", 0.1667, 0.1667, 0.1248], ["N", 0.3333, 0.5, 0.1248], ["N", 0.5, 0.8333, 0.1248], ["N", 0.5, 0.3333, 0.1248], ["N", 0.6667, 0.6667, 0.1248], ["N", 0.8333, 1.0, 0.1248], ["N", 0.6667, 0.1667, 0.1248], ["N", 0.8333, 0.5, 0.1248], ["N", 0.0, 0.8333, 0.1248], ["N", 1.0, 0.3333, 0.1248], ["Ga", 0.1667, 0.6667, 0.1667], ["Ga", 0.3333, 1.0, 0.1667], ["Ga", 0.1667, 0.1667, 0.1667], ["Ga", 0.3333, 0.5, 0.1667], ["Ga", 0.5, 0.8333, 0.1667], ["Ga", 0.5, 0.3333, 0.1667], ["Ga", 0.6667, 0.6667, 0.1667], ["Ga", 0.8333, 1.0, 0.1667], ["Ga", 0.6667, 0.1667, 0.1667], ["Ga", 0.8333, 0.5, 0.1667], ["Ga", 0.0, 0.8333, 0.1667], ["Ga", 1.0, 0.3333, 0.1667], ["N", 0.0, 0.5, 0.1804], ["N", 0.1667, 0.8333, 0.1804], ["N", 0.0, 0.0, 0.1804], ["N", 0.1667, 0.3333, 0.1804], ["N", 0.3333, 0.6667, 0.1804], ["N", 0.3333, 0.1667, 0.1804], ["N", 0.5, 0.5, 0.1804], ["N", 0.6667, 0.8333, 0.1804], ["N", 0.5, 0.0, 0.1804], ["N", 0.6667, 0.3333, 0.1804], ["N", 0.8333, 0.6667, 0.1804], ["N", 0.8333, 0.1667, 0.1804], ["Ga", 0.0, 0.5, 0.2222], ["Ga", 0.1667, 0.8333, 0.2222], ["Ga", 0.0, 0.0, 0.2222], ["Ga", 0.1667, 0.3333, 0.2222], ["Ga", 0.3333, 0.6667, 0.2222], ["Ga", 0.3333, 0.1667, 0.2222], ["Ga", 0.5, 0.5, 0.2222], ["Ga", 0.6667, 0.8333, 0.2222], ["Ga", 0.5, 0.0, 0.2222], ["Ga", 0.6667, 0.3333, 0.2222], ["Ga", 0.8333, 0.6667, 0.2222], ["Ga", 0.8333, 0.1667, 0.2222], ["N", 0.1667, 0.6667, 0.2359], ["N", 0.3333, 1.0, 0.2359], ["N", 0.1667, 0.1667, 0.2359], ["N", 0.3333, 0.5, 0.2359], ["N", 0.5, 0.8333, 0.2359], ["N", 0.5, 0.3333, 0.2359], ["N", 0.6667, 0.6667, 0.2359], ["N", 0.8333, 1.0, 0.2359], ["N", 0.6667, 0.1667, 0.2359], ["N", 0.8333, 0.5, 0.2359], ["N", 0.0, 0.8333, 0.2359], ["N", 1.0, 0.3333, 0.2359], ["H", 0.3333, 1.0, 0.2578], ["H", 0.1667, 0.1667, 0.2578], ["H", 0.3333, 0.5, 0.2578], ["H", 0.5, 0.8333, 0.2578], ["H", 0.6667, 0.6667, 0.2578], ["H", 0.6667, 0.1667, 0.2578], ["H", 0.8333, 0.5, 0.2578], ["H", 0.0, 0.8333, 0.2578], ["H", 1.0, 0.3333, 0.2578], ["Si", 0.4391, 0.2682, 0.757], ["Si", 0.5075, 0.6957, 0.7579], ["Si", 0.1924, 0.1637, 0.7989], ["O", 0.4601, 0.7647, 0.8991], ["O", 0.3543, 0.9924, 0.9152], ["Si", 0.29, 0.1095, 0.6705], ["Sr", 0.8196, 0.8451, 0.8116], ["O", 0.6456, 0.9209, 0.8374], ["Si", 0.9588, 0.6035, 0.727], ["O", 0.2022, 0.871, 0.962], ["O", 0.6015, 0.6273, 0.7504], ["O", 0.225, 0.6108, 0.8122], ["O", 0.5842, 0.3355, 0.8403], ["O", 0.1452, 0.2831, 0.7962], ["Sr", 0.5132, 0.6537, 0.8455], ["O", 0.0373, 0.5101, 0.9583], ["O", 0.5276, 0.8519, 0.6882], ["O", 0.4646, 0.4956, 0.6375], ["O", 0.7498, 0.8251, 0.7135], ["O", 0.4916, 0.728, 0.7928], ["O", 0.3191, 0.6755, 0.9639], ["Sr", 0.6037, 0.0002, 0.9102], ["O", 0.6399, 0.5759, 0.8162], ["O", 0.0486, 0.6042, 0.8565], ["O", 0.6772, 0.869, 0.6384], ["O", 0.2887, 0.1619, 0.7719], ["O", 0.6535, 0.3196, 0.6417], ["O", 0.6854, 0.8029, 0.9608], ["O", 0.5383, 0.5248, 0.9583], ["O", 0.9902, 0.6906, 0.6804], ["O", 0.7859, 0.4427, 0.8031], ["Si", 0.8155, 0.0043, 0.6511], ["Si", 0.4156, 0.8196, 0.6629], ["O", 0.2796, 0.7912, 0.6834], ["Sr", 0.9535, 0.3354, 0.6751], ["O", 0.8195, 0.6219, 0.7242], ["Si", 0.3267, 0.0207, 0.8821], ["Si", 0.1432, 0.8068, 0.6907], ["O", 0.186, 0.9672, 0.6877], ["Si", 0.011, 0.2846, 0.8095], ["O", 0.2092, 0.8789, 0.8673], ["Si", 0.1909, 0.5873, 0.9431], ["O", 0.344, 0.3916, 0.8728], ["O", 0.3617, 0.666, 0.6455], ["O", 0.333, 0.6203, 0.7556], ["Si", 0.8655, 0.4224, 0.7763], ["O", 0.9556, 0.0023, 0.641], ["Si", 0.6214, 0.2414, 0.8607], ["O", 0.9793, 0.5153, 0.6391], ["O", 0.716, 0.1961, 0.8422], ["O", 0.9455, 0.7262, 0.8853], ["Si", 0.7589, 0.0765, 0.8423], ["O", 0.0544, 0.3804, 0.8388], ["O", 0.1874, 0.3954, 0.6412], ["Si", 0.8292, 0.7791, 0.8895], ["Si", 0.966, 0.0944, 0.8877], ["Si", 0.6887, 0.6665, 0.9489], ["O", 0.3612, 0.4925, 0.688], ["Si", 0.6618, 0.2135, 0.728], ["O", 0.0252, 0.1952, 0.9159], ["Si", 0.0062, 0.1731, 0.9503], ["O", 0.0049, 0.0341, 0.9613], ["O", 0.8126, 0.642, 0.9621], ["O", 0.0616, 0.0155, 0.8009], ["O", 0.6913, 0.3066, 0.8913], ["O", 0.0858, 0.1581, 0.8639], ["Si", 0.766, 0.7251, 0.7374], ["Si", 0.6368, 0.434, 0.8108], ["Si", 0.672, 0.9214, 0.7092], ["O", 0.3481, 0.1508, 0.9595], ["O", 0.2541, 0.5116, 0.9209], ["Si", 0.5895, 0.292, 0.673], ["O", 0.2669, 0.5927, 0.8654], ["Sr", 0.3427, 0.3469, 0.9238], ["O", 0.2898, 0.2107, 0.8282], ["O", 0.8337, 0.6522, 0.6361], ["O", 0.7614, 0.3136, 0.7527], ["Si", 0.4011, 0.3755, 0.6993], ["O", 0.269, 0.114, 0.6372], ["O", 0.1511, 0.3092, 0.9623], ["O", 0.1103, 0.7656, 0.7253], ["O", 0.4802, 0.084, 0.8679], ["O", 0.8642, 0.1736, 0.9604], ["O", 0.8268, 0.0932, 0.876], ["O", 0.7225, 0.6749, 0.9149], ["O", 0.8327, 0.1523, 0.6382], ["Sr", 0.0883, 0.8363, 0.7792], ["O", 0.7961, 0.0278, 0.6851], ["Si", 0.1436, 0.5466, 0.8419], ["O", 0.8874, 0.13, 0.8191], ["Si", 0.3288, 0.6999, 0.786], ["O", 0.5687, 0.8405, 0.7404], ["O", 0.9223, 0.941, 0.9003], ["Si", 0.3414, 0.0035, 0.9496], ["O", 0.961, 0.3589, 0.7869], ["O", 0.1825, 0.6744, 0.9146], ["O", 0.9749, 0.4867, 0.7115], ["O", 0.2889, 0.1437, 0.8844], ["O", 0.3105, 0.8296, 0.7791], ["Si", 0.2579, 0.2382, 0.8604], ["Si", 0.9736, 0.6579, 0.6465], ["O", 0.6981, 0.288, 0.6966], ["Sr", 0.3941, 0.9071, 0.7316], ["O", 0.1207, 0.7919, 0.6365], ["Si", 0.051, 0.7556, 0.8572], ["O", 0.4114, 0.3609, 0.7337], ["O", 0.9632, 0.5766, 0.7624], ["O", 0.5397, 0.3518, 0.783], ["O", 0.5472, 0.4039, 0.6853], ["O", 0.6628, 0.0692, 0.7239], ["O", 0.4467, 0.9339, 0.6391], ["O", 0.7454, 0.7656, 0.8621], ["O", 0.4876, 0.0115, 0.9606], ["O", 0.5017, 0.1777, 0.7396], ["Si", 0.3431, 0.5066, 0.6534], ["O", 0.9985, 0.7801, 0.8283], ["Si", 0.3028, 0.6466, 0.8979], ["Sr", 0.8877, 0.5102, 0.9104], ["O", 0.4482, 0.1387, 0.6771], ["O", 0.8654, 0.8087, 0.7633], ["O", 0.2734, 0.229, 0.6874]]}, "definitions": "The barrier for holes is the channel's valence edge less the insulator's, and that for electrons is the insulator's conduction edge less the channel's. By our own rule, the glass's valence edge passes over one filled level for every 20 anions, which in oxides usually puts it 0.2 to 0.7 eV under the highest, and with nitrogen can put it further. Its conduction edge passes over up to as many empty levels that are spread over fewer than ten atoms.", "run_times": ["r²SCAN and HSE06 on the channel's crystal (4 atoms): 11 s on 16 vCPUs (Intel Xeon).", "melt, quench and vibrations of the glass with PET-MAD, 6 runs (112 atoms): 2,653 to 2,902 s each on 4 vCPUs (AMD EPYC).", "r²SCAN relaxation of the glass in the DFT code, 6 runs (112 atoms): 242 to 534 s each on 16 vCPUs (AMD EPYC, Intel Xeon).", "levels of the glass in the DFT code, once with HSE06 and twice with dielectric-dependent PBE0, 6 runs (112 atoms): 227 to 497 s each on 16 vCPUs (AMD EPYC, Intel Xeon).", "melt and quench of the insulator on the channel with PET-MAD, 10 runs (289 atoms): 871 to 1,677 s each on 16 vCPUs (AMD EPYC, Intel Xeon).", "r²SCAN relaxation of the stack in the DFT code, 10 runs (379 atoms): 331 to 816 s each on 16 vCPUs (AMD EPYC, Intel Xeon)."]}